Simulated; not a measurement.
{"series": "Core levels of the products of the adsorption of N2O on bare silicides and aluminides", "what_changes": "the compound", "about": "These values are gathered from the members' own records, and the series may have further members that aren't given here. A pair of members is compared in the methods that have both. The methods disagree on it if two put it in opposite orders, each by more than any stated margin, and it's otherwise too close to tell if one is within that margin. Signs are counted likewise. A percentage is null where the mean size is within the margin. Agreement between methods doesn't show that they're right.", "quantities": [{"quantity": "O 1s binding energy from the Fermi level, in eV", "methods_and_checks": ["Plane-wave PAW DFT in VASP 6.6.1, as the difference of total energies with and without a core hole, corrected on a surface for the hole's periodic images. Each functional takes the same structure, which r²SCAN+rVV10 in our DFT code relaxed, mostly from a learned potential's proposal. Each element's binding energies are tied to one measured line, so the functionals' agreement on their size shows little, and it's their changes between members that test them. The runs have a frozen core, and on our test molecules r²SCAN's 2p shifts of Al, Si, P and S were on average 6 to 7% larger than all-electron PySCF's, by up to 0.6 eV, and some metals' were off by as large a share or more. A small shift whose initial- and final-state parts nearly cancel can be off by a larger one. A member with unlike atoms of an element gives the sort that its note names. Unless the quantity names an element, that atom can be of another element from one member to the next, as the one that binds comes first. Outside metals each face has its own zero, its vacuum level, so a change of binding energy between faces includes that of their potentials, and spectra wouldn't show it as it stands. Members can differ in their site and coverage, and their own records have the known errors."], "members": [{"member": "bare C54-TiSi₂(001)", "note": "1s of O, bonded to Si and Ti of the surface; its sort is unchecked against measurements", "r²SCAN": 529.87, "RPBE": 529.86, "PBEsol": 530.05}, {"member": "bare CoSi₂(111), ending in a Si–Co–Si trilayer", "note": "1s of O, bonded to 2 Si of the surface; its sort is unchecked against measurements", "r²SCAN": 530.28, "RPBE": 530.3, "PBEsol": 530.52}, {"member": "bare NiSi(010), in the setting Pnma, whose b is the shortest axis", "note": "1s of O, bonded to 2 Si of the surface; its sort is unchecked against measurements", "r²SCAN": 530.45, "RPBE": 530.42, "PBEsol": 530.59}, {"member": "bare NiAl(110)", "note": "1s of O, bonded to 2 Al and Ni of the surface; its sort is unchecked against measurements", "r²SCAN": 529.79, "RPBE": 529.81, "PBEsol": 529.99}, {"member": "bare RuAl(110)", "note": "1s of O, bonded to Al and 2 Ru of the surface; its sort is unchecked against measurements", "r²SCAN": 529.84, "RPBE": 529.92, "PBEsol": 530.13}], "agreement": {"margin": 0.1, "all methods": {"on_each_member's_sign": {"agree": 5, "disagree": 0}, "on_each_pair's_order": {"agree": 6, "disagree": 0, "too_close_to_tell": 4}}, "RPBE against r²SCAN": {"on_each_member's_sign": {"agree": 5, "disagree": 0}, "on_each_pair's_order": {"agree": 7, "disagree": 0, "too_close_to_tell": 3}, "mean_difference": 0.016, "mean_absolute_difference_as_percent_of_the_mean_size": 0.0, "mean_absolute_difference_in_changes_between_members_as_percent_of_their_mean_size": 14.2}, "PBEsol against r²SCAN": {"on_each_member's_sign": {"agree": 5, "disagree": 0}, "on_each_pair's_order": {"agree": 6, "disagree": 0, "too_close_to_tell": 4}, "mean_difference": 0.21, "mean_absolute_difference_as_percent_of_the_mean_size": 0.0, "mean_absolute_difference_in_changes_between_members_as_percent_of_their_mean_size": 20.5}}}, {"quantity": "shift from free N2O's O bonded to N, in eV", "methods_and_checks": ["Plane-wave PAW DFT in VASP 6.6.1, as the difference of total energies with and without a core hole, corrected on a surface for the hole's periodic images. Each functional takes the same structure, which r²SCAN+rVV10 in our DFT code relaxed, mostly from a learned potential's proposal. Each element's binding energies are tied to one measured line, so the functionals' agreement on their size shows little, and it's their changes between members that test them. The runs have a frozen core, and on our test molecules r²SCAN's 2p shifts of Al, Si, P and S were on average 6 to 7% larger than all-electron PySCF's, by up to 0.6 eV, and some metals' were off by as large a share or more. A small shift whose initial- and final-state parts nearly cancel can be off by a larger one. A member with unlike atoms of an element gives the sort that its note names. Unless the quantity names an element, that atom can be of another element from one member to the next, as the one that binds comes first. Outside metals each face has its own zero, its vacuum level, so a change of binding energy between faces includes that of their potentials, and spectra wouldn't show it as it stands. Members can differ in their site and coverage, and their own records have the known errors."], "members": [{"member": "bare C54-TiSi₂(001)", "note": "1s of O, bonded to Si and Ti of the surface; counted from free N2O's O bonded to N; its sort is unchecked against measurements", "r²SCAN": -8.17, "RPBE": -8.12, "PBEsol": -7.93}, {"member": "bare CoSi₂(111), ending in a Si–Co–Si trilayer", "note": "1s of O, bonded to 2 Si of the surface; counted from free N2O's O bonded to N; its sort is unchecked against measurements", "r²SCAN": -6.24, "RPBE": -6.29, "PBEsol": -6.1}, {"member": "bare NiSi(010), in the setting Pnma, whose b is the shortest axis", "note": "1s of O, bonded to 2 Si of the surface; counted from free N2O's O bonded to N; its sort is unchecked against measurements", "r²SCAN": -6.63, "RPBE": -6.68, "PBEsol": -6.5}, {"member": "bare NiAl(110)", "note": "1s of O, bonded to 2 Al and Ni of the surface; counted from free N2O's O bonded to N; its sort is unchecked against measurements", "r²SCAN": -7.19, "RPBE": -7.22, "PBEsol": -7.02}, {"member": "bare RuAl(110)", "note": "1s of O, bonded to Al and 2 Ru of the surface; counted from free N2O's O bonded to N; its sort is unchecked against measurements", "r²SCAN": -7.22, "RPBE": -7.14, "PBEsol": -6.89}], "agreement": {"margin": 0.1, "all methods": {"on_each_member's_sign": {"agree": 5, "disagree": 0}, "on_each_pair's_order": {"agree": 9, "disagree": 0, "too_close_to_tell": 1}}, "RPBE against r²SCAN": {"on_each_member's_sign": {"agree": 5, "disagree": 0}, "on_each_pair's_order": {"agree": 9, "disagree": 0, "too_close_to_tell": 1}, "mean_difference": 0.0, "mean_absolute_difference_as_percent_of_the_mean_size": 0.7, "mean_absolute_difference_in_changes_between_members_as_percent_of_their_mean_size": 8.1}, "PBEsol against r²SCAN": {"on_each_member's_sign": {"agree": 5, "disagree": 0}, "on_each_pair's_order": {"agree": 9, "disagree": 0, "too_close_to_tell": 1}, "mean_difference": 0.202, "mean_absolute_difference_as_percent_of_the_mean_size": 2.8, "mean_absolute_difference_in_changes_between_members_as_percent_of_their_mean_size": 11.2}}}, {"quantity": "N 1s binding energy from the Fermi level, in eV", "methods_and_checks": ["Plane-wave PAW DFT in VASP 6.6.1, as the difference of total energies with and without a core hole, corrected on a surface for the hole's periodic images. Each functional takes the same structure, which r²SCAN+rVV10 in our DFT code relaxed, mostly from a learned potential's proposal. Each element's binding energies are tied to one measured line, so the functionals' agreement on their size shows little, and it's their changes between members that test them. The runs have a frozen core, and on our test molecules r²SCAN's 2p shifts of Al, Si, P and S were on average 6 to 7% larger than all-electron PySCF's, by up to 0.6 eV, and some metals' were off by as large a share or more. A small shift whose initial- and final-state parts nearly cancel can be off by a larger one. A member with unlike atoms of an element gives the sort that its note names. Unless the quantity names an element, that atom can be of another element from one member to the next, as the one that binds comes first. Outside metals each face has its own zero, its vacuum level, so a change of binding energy between faces includes that of their potentials, and spectra wouldn't show it as it stands. Members can differ in their site and coverage, and their own records have the known errors."], "members": [{"member": "bare C54-TiSi₂(001)", "note": "1s of N in N2, bonded to N, and to Ti of the surface; its sort is unchecked against measurements", "r²SCAN": 400.02, "RPBE": 399.78, "PBEsol": 399.97}, {"member": "bare CoSi₂(111), ending in a Si–Co–Si trilayer", "note": "1s of N in N2, bonded to N, and to Co of the surface; its sort is unchecked against measurements", "r²SCAN": 400.11, "RPBE": 399.92, "PBEsol": 400.09}, {"member": "bare NiSi(010), in the setting Pnma, whose b is the shortest axis", "note": "1s of N in N2, bonded to N, and to Ni of the surface; its sort is unchecked against measurements", "r²SCAN": 400.49, "RPBE": 400.28, "PBEsol": 400.45}, {"member": "bare NiAl(110)", "note": "1s of N in N2, bonded to N, and to Ni of the surface; its sort is unchecked against measurements", "r²SCAN": 400.67, "RPBE": 400.45, "PBEsol": 400.64}, {"member": "bare RuAl(110)", "note": "1s of N in N2, bonded to N, and to Ru of the surface; its sort is unchecked against measurements", "r²SCAN": 400.33, "RPBE": 400.15, "PBEsol": 400.32}], "agreement": {"margin": 0.1, "all methods": {"on_each_member's_sign": {"agree": 5, "disagree": 0}, "on_each_pair's_order": {"agree": 9, "disagree": 0, "too_close_to_tell": 1}}, "RPBE against r²SCAN": {"on_each_member's_sign": {"agree": 5, "disagree": 0}, "on_each_pair's_order": {"agree": 9, "disagree": 0, "too_close_to_tell": 1}, "mean_difference": -0.208, "mean_absolute_difference_as_percent_of_the_mean_size": 0.1, "mean_absolute_difference_in_changes_between_members_as_percent_of_their_mean_size": 8.9}, "PBEsol against r²SCAN": {"on_each_member's_sign": {"agree": 5, "disagree": 0}, "on_each_pair's_order": {"agree": 9, "disagree": 0, "too_close_to_tell": 1}, "mean_difference": -0.03, "mean_absolute_difference_as_percent_of_the_mean_size": 0.0, "mean_absolute_difference_in_changes_between_members_as_percent_of_their_mean_size": 6.0}}}, {"quantity": "shift from free N2O's N bonded to N, in eV", "methods_and_checks": ["Plane-wave PAW DFT in VASP 6.6.1, as the difference of total energies with and without a core hole, corrected on a surface for the hole's periodic images. Each functional takes the same structure, which r²SCAN+rVV10 in our DFT code relaxed, mostly from a learned potential's proposal. Each element's binding energies are tied to one measured line, so the functionals' agreement on their size shows little, and it's their changes between members that test them. The runs have a frozen core, and on our test molecules r²SCAN's 2p shifts of Al, Si, P and S were on average 6 to 7% larger than all-electron PySCF's, by up to 0.6 eV, and some metals' were off by as large a share or more. A small shift whose initial- and final-state parts nearly cancel can be off by a larger one. A member with unlike atoms of an element gives the sort that its note names. Unless the quantity names an element, that atom can be of another element from one member to the next, as the one that binds comes first. Outside metals each face has its own zero, its vacuum level, so a change of binding energy between faces includes that of their potentials, and spectra wouldn't show it as it stands. Members can differ in their site and coverage, and their own records have the known errors."], "members": [{"member": "bare C54-TiSi₂(001)", "note": "1s of N in N2, bonded to N, and to Ti of the surface; counted from free N2O's N bonded to N; its sort is unchecked against measurements", "r²SCAN": -4.74, "RPBE": -4.82, "PBEsol": -4.65}, {"member": "bare CoSi₂(111), ending in a Si–Co–Si trilayer", "note": "1s of N in N2, bonded to N, and to Co of the surface; counted from free N2O's N bonded to N; its sort is unchecked against measurements", "r²SCAN": -3.12, "RPBE": -3.29, "PBEsol": -3.18}, {"member": "bare NiSi(010), in the setting Pnma, whose b is the shortest axis", "note": "1s of N in N2, bonded to N, and to Ni of the surface; counted from free N2O's N bonded to N; its sort is unchecked against measurements", "r²SCAN": -3.3, "RPBE": -3.45, "PBEsol": -3.29}, {"member": "bare NiAl(110)", "note": "1s of N in N2, bonded to N, and to Ni of the surface; counted from free N2O's N bonded to N; its sort is unchecked against measurements", "r²SCAN": -3.02, "RPBE": -3.21, "PBEsol": -3.02}, {"member": "bare RuAl(110)", "note": "1s of N in N2, bonded to N, and to Ru of the surface; counted from free N2O's N bonded to N; its sort is unchecked against measurements", "r²SCAN": -3.44, "RPBE": -3.54, "PBEsol": -3.35}], "agreement": {"margin": 0.1, "all methods": {"on_each_member's_sign": {"agree": 5, "disagree": 0}, "on_each_pair's_order": {"agree": 8, "disagree": 0, "too_close_to_tell": 2}}, "RPBE against r²SCAN": {"on_each_member's_sign": {"agree": 5, "disagree": 0}, "on_each_pair's_order": {"agree": 8, "disagree": 0, "too_close_to_tell": 2}, "mean_difference": -0.138, "mean_absolute_difference_as_percent_of_the_mean_size": 3.9, "mean_absolute_difference_in_changes_between_members_as_percent_of_their_mean_size": 7.7}, "PBEsol against r²SCAN": {"on_each_member's_sign": {"agree": 5, "disagree": 0}, "on_each_pair's_order": {"agree": 8, "disagree": 0, "too_close_to_tell": 2}, "mean_difference": 0.026, "mean_absolute_difference_as_percent_of_the_mean_size": 1.4, "mean_absolute_difference_in_changes_between_members_as_percent_of_their_mean_size": 10.4}}}, {"quantity": "shift from the substrate's own line, of a surface atom that the species has changed, in eV", "methods_and_checks": ["Plane-wave PAW DFT in VASP 6.6.1, as the difference of total energies with and without a core hole, corrected on a surface for the hole's periodic images. Each functional takes the same structure, which r²SCAN+rVV10 in our DFT code relaxed, mostly from a learned potential's proposal. Each element's binding energies are tied to one measured line, so the functionals' agreement on their size shows little, and it's their changes between members that test them. The runs have a frozen core, and on our test molecules r²SCAN's 2p shifts of Al, Si, P and S were on average 6 to 7% larger than all-electron PySCF's, by up to 0.6 eV, and some metals' were off by as large a share or more. A small shift whose initial- and final-state parts nearly cancel can be off by a larger one. A member with unlike atoms of an element gives the sort that its note names. Unless the quantity names an element, that atom can be of another element from one member to the next, as the one that binds comes first. Outside metals each face has its own zero, its vacuum level, so a change of binding energy between faces includes that of their potentials, and spectra wouldn't show it as it stands. Members can differ in their site and coverage, and their own records have the known errors."], "members": [{"member": "bare C54-TiSi₂(001)", "note": "2p3/2 of surface Ti bonded to 6 Si, and to O of the species; its sort is unchecked against measurements", "r²SCAN": 0.78, "RPBE": 0.73, "PBEsol": 0.73}, {"member": "bare CoSi₂(111), ending in a Si–Co–Si trilayer", "note": "2p3/2 of surface Si bonded to 2 Co and Si, and to O of the species; its sort is unchecked against measurements", "r²SCAN": -0.22, "RPBE": -0.24, "PBEsol": -0.18}, {"member": "bare NiSi(010), in the setting Pnma, whose b is the shortest axis", "note": "2p3/2 of surface Ni bonded to 4 Si, and to N of the species; its sort is unchecked against measurements", "r²SCAN": -0.64, "RPBE": -0.6, "PBEsol": -0.58}, {"member": "bare NiAl(110)", "note": "2p3/2 of surface Ni bonded to 6 Al and 3 Ni, and to N of the species; its sort is unchecked against measurements", "r²SCAN": 0.12, "RPBE": 0.11, "PBEsol": 0.12}, {"member": "bare RuAl(110)", "note": "3d5/2 of surface Ru bonded to 6 Al and 4 Ru, and to N of the species; its sort is unchecked against measurements", "r²SCAN": 0.47, "RPBE": 0.44, "PBEsol": 0.43}], "agreement": {"margin": 0.1, "all methods": {"on_each_member's_sign": {"agree": 5, "disagree": 0}, "on_each_pair's_order": {"agree": 10, "disagree": 0}}, "RPBE against r²SCAN": {"on_each_member's_sign": {"agree": 5, "disagree": 0}, "on_each_pair's_order": {"agree": 10, "disagree": 0}, "mean_difference": -0.014, "mean_absolute_difference_as_percent_of_the_mean_size": 6.7, "mean_absolute_difference_in_changes_between_members_as_percent_of_their_mean_size": 5.7}, "PBEsol against r²SCAN": {"on_each_member's_sign": {"agree": 5, "disagree": 0}, "on_each_pair's_order": {"agree": 10, "disagree": 0}, "mean_difference": 0.002, "mean_absolute_difference_as_percent_of_the_mean_size": 8.5, "mean_absolute_difference_in_changes_between_members_as_percent_of_their_mean_size": 8.5}}}]}